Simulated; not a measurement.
{"material": "A free film of polar orthorhombic (Pca2₁) HfO2 with (110) faces, 8 layers of cations thick, at -1.5% biaxial strain, bare", "series": ["A free film of polar orthorhombic (Pca2₁) HfO2 with (110) faces, 8 layers of cations thick, bare. What changes is the strain.", "A free film of HfO2 with faces that come from the fluorite cube's {110}, 8 layers of cations thick, at -1.5% biaxial strain, bare. What changes is the phase and its face.", "A free film of a compound in the phase polar orthorhombic (Pca2₁) with (110) faces, 8 layers of cations thick, at -1.5% biaxial strain, bare. What changes is the compound."], "method": "Plane-wave PAW DFT in VASP 6.6.1, with static nuclei and a 600 eV cutoff, on a neutral periodic film of Hf16O32 with 14 Å of vacuum and a dipole correction. It was cut from the crystal's r²SCAN+rVV10 structure (indexed on a cell of 5.225, 5.015 and 5.038 Å at 90.0°, 90.0° and 90.0°), with a face of 4.963 × 7.133 Å at 90.0°. Energies are on a 2×1 k-mesh that is shifted off Γ. Levels are on a 2×2 one with Γ, which can miss a band's edge, and so are HSE06's energies, as differences from r²SCAN+rVV10's. One-shot HSE06 is HSE06's energy and levels on r²SCAN+rVV10's orbitals, without self-consistency. There is no vibrational energy, substrate or electrode. The learned potential PET-MAD, with an electrostatic term of ours, relaxed 399 arrangements of a face on 2 cuts of the crystal, with the inside held, and then 21 whole films. It also relaxed 9 starts made from the forms that like films take at another thickness or strain, in a smaller cell or in a like compound. With steps from PET-MAD, r²SCAN+rVV10 relaxed 3 structures, and this is the lowest that keeps the phase. The others ended +0.14 and +0.44 eV from it. No larger cell was searched, and no other phase unless this film or a like one fell into it. Every atom was free, with no symmetry. The other functionals' values are single points on that structure and on its crystal's. By our own marks, a film keeps its phase if at most a twentieth of its middle layers' bonds break, as few are new, and as vectors they lie within 0.35 Å of the crystal's on average. A bond that moves by over 1.2 Å counts as broken.", "known_errors": ["r²SCAN+rVV10's bare surface energies, as means over Wulff shapes, against 17 measured on oxides, nearly all by calorimetry on powders: 28% off on average (our mark is 25%), and 7 are too large in size; the changes between them are 79% off (mark 50%), and 37 of 49 go the right way. This missed our marks. The measurements disagree too: monoclinic ZrO2 has 3.45 J/m² by its heat of solution (Radha et al., 2009), and 1.93 by that of adsorbing water (Drazin and Castro, 2015).", "r²SCAN+rVV10's shifts of the outer atoms, against 18 from diffraction on TiO2, Al2O3, MgO and ZnO: 64% off on average (our mark is 40%), and 12 are too large in size; 16 of 18 have the right sign. This missed our marks.", "The crystals' ionisation energies in HSE06, one-shot or self-consistent, against 9 from photoemission on oxides and GaN: 7% off on average (our mark is 10%), and 3 are too large in size; the changes between them are 71% off (mark 50%), and 24 of 27 go the right way. This missed our marks.", "A search with twice the effort, from another seed, found a lower form, by over 0.02 J/m², in 0 of 40 bare films that keep their phase. The largest gain was 0.00 J/m², or 0% of their mean surface energy.", "The records give the forms so found, but a film with no such start may have missed as much.", "In PBEsol, Quantum ESPRESSO's energies for each area differ from VASP's by 1.1% on average, in 82 of our bare films.", "On average over the 348 of our bare HfO2 films that had both, one-shot HSE06 differs from self-consistent HSE06 by 0.3% in the energy for each area, +0.05 eV (+0.6%) in the ionisation energy and +0.13 eV (+2.5%) in the gap.", "Another code, our DFT code, with its own PAW files, puts the polar, antipolar and tetragonal crystals' r²SCAN+rVV10 energies over the monoclinic's within 2.1 meV per cation of VASP's, and within 3.5%."], "thickness_at_the_crystal's_density_nm": 1.46, "r²SCAN+rVV10_phase": "Of the 78 bonds that its middle has as cut, it has broken 0, and it has made 0 new. As vectors they lie 0.07 Å from the crystal's. The coordination there is 6.9. So it keeps its phase.", "energies": {"about": "The film's energy over that of its crystal under the same strain, for the area of its two faces, so it's their mean.", "surface_energy_J_per_m2": {"r²SCAN+rVV10": 2.168, "r²SCAN": 1.909, "PBEsol": 1.763, "LDA": 1.96, "one-shot HSE06": 1.753, "HSE06": 1.745, "spread_as_percent_of_the_main_value": 20}, "the_compound's_usual_phase": "monoclinic (P2₁/c)", "the_film's_energy_over_that_phase's_crystal_meV_per_cation": {"r²SCAN+rVV10": 666.2, "r²SCAN": 618.9, "PBEsol": 569.0, "LDA": 590.2, "one-shot HSE06": 582.2, "HSE06": 580.6}, "its_own_crystal's_part_of_that_meV_per_cation": {"r²SCAN+rVV10": 67.5, "r²SCAN": 91.7, "PBEsol": 82.0, "LDA": 48.9, "one-shot HSE06": 98.0, "HSE06": 98.6}}, "r²SCAN+rVV10_stress": {"about": "The film's stress beyond its crystal's, as the mean of its two faces. It's positive where a face would shrink, and x is along the cell's first axis.", "surface_stress_N_per_m": {"xx": -2.96, "yy": 0.9, "xy": -0.01}, "the_crystal's_own_GPa": {"xx": -7.01, "yy": -7.79, "xy": 0.02}}, "r²SCAN+rVV10_polarisation": {"cations'_mean_shift_against_the_anions_along_x_y_and_the_normal_A": {"in_the_crystal": [-0.302, 0.0, 0.0], "in_the_film's_middle": [-0.292, 0.0, 0.0]}, "about_that_shift": "The film's is the crystal's, plus the mean change in each middle cation's offset from the centre of the 8 anions that are its nearest in the unstrained crystal.", "that_shift_in_the_middle_along_the_crystal's_as_percent_of_it": 97}, "levels_eV": {"the_top's_vacuum_over_the_bottom's": {"r²SCAN+rVV10": 0.01, "r²SCAN": 0.01, "PBEsol": 0.01, "LDA": 0.01, "HSE06": 0.0}, "about_the_edges": "Against the vacuum beside each face. The film's own edges are its last filled and first empty levels, wherever in the film they lie. The crystal's edges are those of the bulk, placed by the mean potential at the middle layers' cations, so they leave out surface states and confinement.", "the_film's_own_edges": {"r²SCAN+rVV10": {"top": {"ionisation_energy": 5.69, "electron_affinity": 1.56}, "bottom": {"ionisation_energy": 5.69, "electron_affinity": 1.57}, "gap": 4.12}, "one-shot HSE06": {"top": {"ionisation_energy": 6.44, "electron_affinity": 1.36}, "bottom": {"ionisation_energy": 6.45, "electron_affinity": 1.36}, "gap": 5.08}, "HSE06": {"top": {"ionisation_energy": 6.37, "electron_affinity": 1.4}, "bottom": {"ionisation_energy": 6.37, "electron_affinity": 1.4}, "gap": 4.97}}, "the_crystal's_edges": {"r²SCAN+rVV10": {"top": {"ionisation_energy": 6.25, "electron_affinity": 1.18}, "bottom": {"ionisation_energy": 6.25, "electron_affinity": 1.18}, "gap": 5.07}, "one-shot HSE06": {"top": {"ionisation_energy": 7.01, "electron_affinity": 0.67}, "bottom": {"ionisation_energy": 7.01, "electron_affinity": 0.67}, "gap": 6.34}, "HSE06": {"top": {"ionisation_energy": 6.93, "electron_affinity": 0.69}, "bottom": {"ionisation_energy": 6.93, "electron_affinity": 0.69}, "gap": 6.24}}}, "r²SCAN+rVV10_structure": {"about": "Coordinations are Hoppe's effective ones, with their weighted bond lengths. An anion's charge is Bader's, with its hydrogens'. A face's anions are those down to 1.2 Å under its outer layer of cations.", "space_group_within_0.05_A": "P2_1", "its_cut_leaves_two_like_faces": true, "the_crystal": {"coordination": 6.8, "bond_A": 2.119, "bader_charge_e": 2.66, "anions": ["4 O on 3 cations at 2.09 Å, -1.32 e", "4 O on 4 cations at 2.16 Å, -1.33 e"]}, "layers_of_cations_from_the_top": {"coordination": [5.3, 6.7, 6.9, 6.8, 6.8, 6.9, 6.7, 5.3], "bond_A": [2.054, 2.114, 2.116, 2.119, 2.119, 2.115, 2.114, 2.054], "bader_charge_e": [2.57, 2.64, 2.65, 2.66, 2.66, 2.65, 2.64, 2.57]}, "spacings_between_them_A": [1.342, 2.201, 1.523, 2.11, 1.523, 2.201, 1.342], "their_changes_from_the_crystal's_percent": [-16.3, 7.3, -5.0, 2.9, -5.0, 7.4, -16.3], "each_face's_anions_and_any_foreign_ones_inside": {"top": ["1 O on 2 cations at 2.00 Å, -1.26 e", "4 O on 3 cations at 2.08 Å, -1.30 e"], "bottom": ["1 O on 2 cations at 2.00 Å, -1.26 e", "4 O on 3 cations at 2.08 Å, -1.30 e"]}, "cell_A": [[4.963, 0.0, 0.0], [0.0, 7.133, 0.0], [0.0, 0.0, 27.1]], "fractional_positions": {"O": "0.5053 0.5239 0.7426; 0.0764 0.1287 0.7411; 0.9946 0.5125 0.7366; 0.5801 0.0075 0.7216; 0.1040 0.7993 0.6927; 0.4979 0.2973 0.6635; 0.6092 0.6848 0.6608; 0.9907 0.2923 0.6605; 0.4965 0.9994 0.6091; 0.1163 0.6133 0.6074; 0.9988 0.9897 0.6056; 0.6150 0.4894 0.5745; 0.1155 0.2817 0.5604; 0.4993 0.7827 0.5286; 0.6188 0.1548 0.5273; 0.9973 0.7711 0.5262; 0.4973 0.4788 0.4737; 0.1188 0.0950 0.4726; 0.9992 0.4671 0.4712; 0.6157 0.9682 0.4394; 0.1148 0.7605 0.4253; 0.4988 0.2601 0.3942; 0.6162 0.6366 0.3925; 0.9965 0.2505 0.3908; 0.4908 0.9577 0.3394; 0.1090 0.5649 0.3391; 0.9979 0.9526 0.3364; 0.6040 0.4506 0.3071; 0.0792 0.2424 0.2781; 0.4943 0.7374 0.2632; 0.5758 0.1216 0.2588; 0.0050 0.7260 0.2574", "Hf": "0.7462 0.7442 0.7266; 0.7581 0.2830 0.7250; 0.2476 0.5307 0.6772; 0.2422 0.0549 0.6754; 0.7446 0.2359 0.5980; 0.7503 0.7598 0.5921; 0.2476 0.0146 0.5413; 0.2475 0.5322 0.5364; 0.7475 0.7176 0.4635; 0.7475 0.2353 0.4586; 0.2505 0.4901 0.4077; 0.2445 0.0139 0.4019; 0.7422 0.1950 0.3245; 0.7473 0.7192 0.3226; 0.2581 0.9670 0.2749; 0.2461 0.5055 0.2733"}}, "run_times": ["a crystal's r²SCAN+rVV10 relaxation in VASP, with steps from PET-MAD, 2 runs (12 atoms): 430 to 539 s each on 8 vCPUs (AMD EPYC, Intel Xeon).", "a search of the faces with the learned potential PET-MAD, 3 runs (48 atoms): 118 to 213 s each on 16 vCPUs (AMD EPYC, Intel Xeon).", "a film's r²SCAN+rVV10 relaxation in VASP, with steps from PET-MAD, 3 runs (48 atoms): 298 to 713 s each on 16 vCPUs (AMD EPYC).", "relaxations with the learned potential PET-MAD, 4 runs (48 atoms): 38 to 125 s each on 8 vCPUs (AMD EPYC, Intel Xeon).", "a film's single points in VASP, in r²SCAN+rVV10, r²SCAN, PBEsol and the LDA, with Bader's charges by critic2 (48 atoms): 561 s on 16 vCPUs (Intel Xeon).", "a film's one-shot HSE06 single point in VASP, after one in r²SCAN+rVV10 (48 atoms): 642 s on 16 vCPUs (AMD EPYC).", "a film's HSE06 single point in VASP, after one in r²SCAN+rVV10 (48 atoms): 3,497 s on 32 vCPUs (Intel Xeon).", "a crystal's single points in VASP, in r²SCAN+rVV10, r²SCAN, PBEsol and the LDA, with Bader's charges by critic2, 3 runs (12 atoms): 138 to 257 s each on 8 vCPUs (AMD EPYC, Intel Xeon).", "a crystal's one-shot HSE06 single point in VASP, after one in r²SCAN+rVV10, 4 runs (12 atoms): 124 to 168 s each on 8 vCPUs (AMD EPYC, Intel Xeon).", "a crystal's HSE06 single point in VASP, after one in r²SCAN+rVV10, 4 runs (12 atoms): 583 to 1,012 s each on 32 vCPUs (AMD EPYC).", "a crystal's r²SCAN+rVV10 relaxation in VASP, with steps from PET-MAD (12 atoms): 473 s on 16 vCPUs (AMD EPYC).", "a crystal's single points in VASP, in r²SCAN+rVV10, r²SCAN, PBEsol and the LDA, with Bader's charges by critic2 (12 atoms): 176 s on 16 vCPUs (AMD EPYC)."]}